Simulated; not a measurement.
{"formula": "MoSeS3Cl", "space_group": "P-1", "property": "spin–orbit splittings at the band edges", "method": {"name": "r²SCAN with spin–orbit coupling", "program": "dft", "known_error": "In our tests on 11 semiconductors with no atom heavier than tellurium, r²SCAN's split-off energies were typically 5% under the measured ones (in Carrier and Wei, arXiv:cond-mat/0403409), while its gaps are usually too narrow, and its spin splittings have had only one test against measurement (Sakano et al., arXiv:1205.3005)."}, "notes": ["The bands, and so the gap, were made self-consistent with spin–orbit coupling, with no atom moved.", "The crystal has an inversion, which with time reversal keeps every level twofold, so no band's spins are split.", "Coordinates of k are in the reciprocal axes of the conventional cell.", "The remaining notes are on the crystal's structure and ground state.", "The gap in r²SCAN+rVV10 is typically 20 to 30% too narrow, by our tests."], "structure": {"cell": {"a": 6.158, "b": 7.326, "c": 7.001, "alpha": 112.76, "beta": 100.2, "gamma": 104.76}, "sites": [["Mo", "2i", 0.2237, 0.4991, 0.0001], ["Se", "2i", 0.1327, 0.7115, 0.3394], ["S", "2i", 0.0205, 0.6696, 0.8394], ["S", "2i", 0.4002, 0.2118, 0.9314], ["S", "2i", 0.4654, 0.547, 0.7624], ["Cl", "2i", 0.256, 0.0779, 0.3896]], "relaxed_in": "r²SCAN+rVV10", "starting_structure": "a calculated one from the Open Quantum Materials Database"}, "values": {"r²SCAN_gap_without_the_coupling_eV": 1.65, "r²SCAN_gap_with_the_coupling_eV": 1.65, "valence_top_at": "near k = (0.02, −0.46, 0.5)", "conduction_bottom_at": "near k = (0.44, −0.15, 0.37)", "valence_spin_splitting_meV": 0, "valence_spin_splitting_coefficient_α_eV_Å": 0, "conduction_spin_splitting_meV": 0, "conduction_spin_splitting_coefficient_α_eV_Å": 0}, "ground_state": {"method": "r²SCAN+rVV10", "program": "dft", "energy_above_hull_meV_per_atom": 53, "magnetic_order": "none"}, "notes_on_the_results": {"notes": ["Without the coupling, neither edge is a threefold level that lies clear of the other bands, so no split-off energy is given."]}, "run_times": {"this_property": ["r²SCAN single point (12 atoms, 36 k-points): 10 s on 4 vCPUs (Intel Xeon).", "r²SCAN single point (12 atoms, 150 k-points): 12 s on 16 vCPUs (Intel Xeon).", "r²SCAN single point with band energies, 2 runs (12 atoms, 36 k-points): 7 s (bands at 74 k-points) and 25 s (bands at 156 k-points) on 16 vCPUs (Intel Xeon).", "r²SCAN single point with band energies (12 atoms, 36 k-points, bands at 45 k-points): 19 s on 4 vCPUs (Intel Xeon).", "r²SCAN+SOC single point with band energies (12 atoms, 36 k-points, with a search for the band edges over many further k-points): 28 s on 16 vCPUs (Intel Xeon).", "Together these used 21 vCPU-minutes."]}}